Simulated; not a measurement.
{"formula": "CaSn2S3", "space_group": "I4/mmm", "property": "elastic stiffness", "method": {"name": "r²SCAN, from the stresses under small strains with the atoms relaxed, at 0 K", "program": "dft", "known_error": "In our tests of r²SCAN on semiconductors and insulators without moments, the bulk modulus was typically 6% from the measured one (167 crystals), and the shear modulus 4%, mostly too high (57)."}, "notes": ["The values leave out spin–orbit coupling."], "caution": "Some of these results are doubtful; see the notes after them.", "structure": {"cell": {"a": 4.086, "c": 17.423}, "sites": [["Ca", "2a", 0, 0, 0], ["Sn", "4e", 0, 0, 0.3358], ["S", "2b", 0, 0, 0.5], ["S", "4e", 0, 0, 0.1625]], "relaxed_in": "r²SCAN", "starting_structure": "a calculated one from the Alexandria database"}, "values": {"bulk_modulus_GPa": null, "shear_modulus_GPa": null, "young_modulus_GPa": null, "poisson_ratio": null, "elastically_stable": null, "elastic_constants_GPa": null, "density_g_per_cm3": 4.27}, "ground_state": {"method": "r²SCAN", "program": "dft", "energy_above_hull_meV_per_atom": 75, "magnetic_order": "none"}, "notes_on_the_results": {"notes": ["A strain of about 1% moves atoms by up to 0.29 Å, too far for the stresses to be taken as linear in it, so there are no reliable elastic constants. The crystal is very soft along that motion, or unstable. Atoms of the site S2, counting that element's sites in the structure's order, move furthest, one of them roughly along a, under the strain ε₂ = +1%, ε₅ = −1.5% (x along a and y in the plane of a and b).", "A linear fit to the stresses all the same gives, in GPa, C₁₁ = 101, C₁₂ = 44.8, C₁₃ = 19.2, C₃₃ = 129, C₄₄ = −27.4, C₆₆ = 61.3 (atoms relaxed under strains of about 1%, x along a and y in the plane of a and b). By those the crystal would be mechanically unstable, but such a fit can't show that it is. These numbers may be far off, and don't count as results.", "The remaining notes are on the crystal's structure and ground state.", "In r²SCAN, a gap as narrow as this crystal's is often half the real one, or less."]}, "run_times": {"this_property": ["r²SCAN relaxation in a fixed cell for the elastic constants, 4 runs (6 atoms, 400 k-points): from 8 s (4 steps) to 25 s (7 steps) on 16 vCPUs, summing to 62 s."]}}